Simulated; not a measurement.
{"formula": "Sr2Eu(PO4)2", "space_group": "R-3m", "property": "relaxed structure and formation energy", "method": {"name": "r²SCAN", "program": "dft", "known_error": "On oxides and halides in our tests, it missed measured formation enthalpies by 0.07 eV per atom and volumes by 1% on average. Its competing phases and elements may have used any of our builds. Put on one zero, their energies agreed within 0.13 meV per atom in nine of ten, but about one magnetic run in fifty ended in another state."}, "notes": ["A learned potential took the relaxation's first steps, and DFT finished it. No distortion of lower symmetry was looked for, except any that an order of spins or orbitals brings, so the crystal may be unstable against one.", "The hull is built from a list of measured and predicted phases of these elements, in the same method. Most of those were relaxed by a learned potential and then loosely by DFT, which in a few left the potential's cell as it was.", "A label such as O1 counts that element's sites, in the structure's order.", "Our list of phases has no other structure of this formula, so none was compared.", "r²SCAN can make the volume of a compound of divalent Eu 5% too small.", "r²SCAN can choose the wrong magnetic order, or give one to a crystal that really has none."], "caution": "Some of these results are doubtful; see the notes after them.", "structure": {"cell": {"a": 5.391, "c": 19.838}, "sites": [["Sr", "6c", 0, 0, 0.2067], ["Eu", "3a", 0, 0, 0], ["P", "6c", 0, 0, 0.4068], ["O", "6c", 0, 0, 0.3296], ["O", "18h", 0.156, 0.844, 0.5667]], "relaxed_in": "r²SCAN", "before_relaxation": {"source": "a calculated one from the Open Quantum Materials Database", "space_group": "R-3m", "cell": {"a": 5.348, "c": 19.451}, "sites": [["Sr", "6c", 0, 0, 0.2049], ["Eu", "3a", 0, 0, 0], ["P", "6c", 0, 0, 0.4053], ["O", "6c", 0, 0, 0.3265], ["O", "18h", 0.1583, 0.8417, 0.5681]]}}, "values": {"formation_energy_eV_per_atom": -3.131, "energy_above_hull_meV_per_atom": 12, "cohesive_energy_eV_per_atom": 5.84, "band_gap_eV": 1.22, "gap_is_direct": false, "least_direct_gap_eV": 1.23, "density_g_per_cm3": 5.16, "volume_Å3_per_atom": 12.8, "magnetic_order": "ferromagnetic", "kind_of_order_is_decided_in_this_method": false, "net_moment_μB_per_formula_unit": 7.0, "dimensions_of_bonding": 3, "is_polar": false, "nearest_neighbours_Å": {"P–O": 1.53, "Sr–O": 2.44, "Eu–O": 2.58}, "neighbours": {"Sr": "10 O (1 at 2.44, 3 at 2.69 and 6 at 2.75 Å)", "Eu": "12 O (6 at 2.58 and 6 at 3.11 Å)", "P": "4 O (1 at 1.53 and 3 at 1.55 Å)", "O1": "1 P at 1.53 Å, 1 Sr at 2.44 Å and 3 Eu at 3.11 Å", "O2": "1 P at 1.55 Å, 1 Eu at 2.58 Å and 3 Sr (1 at 2.69 and 2 at 2.75 Å)"}, "shortest_distances_of_other_pairs_Å": {"Eu–P": 3.44, "Sr–Sr": 3.49, "Sr–Eu": 4.0}, "lowest_mixture_of_other_formulas": [{"formula": "Sr3(PO4)2", "space_group": "R-3m", "share_of_atoms": 0.667, "formation_energy_eV_per_atom": -3.162, "structure_is_from": "the Materials Project"}, {"formula": "Eu5O(PO4)3", "space_group": "P6_3/m", "share_of_atoms": 0.287, "formation_energy_eV_per_atom": -3.148, "structure_is_from": "the Materials Project"}, {"formula": "Eu5(PO4)4", "space_group": "P-1", "share_of_atoms": 0.043, "formation_energy_eV_per_atom": -3.07, "structure_is_by_analogy": true}, {"formula": "P", "share_of_atoms": 0.003}], "energy_above_that_mixture_meV_per_atom": 12}, "notes_on_the_results": {"notes": ["The lowest orders that were compared lie within 1 meV per magnetic atom of each other, so in this method the crystal would order only below about 10 K, if at all, unless other pairs of spins couple more strongly.", "Through its 10 O, Sr shares faces with 3 Sr and 4 Eu, edges with 3 P, and corners with 6 Sr and 4 P. Through its 12 O, Eu shares faces with 8 Sr, and edges with 6 Eu and 6 P. Through its 4 O, P shares edges with 3 Sr and 3 Eu, and corners with 4 Sr.", "The formation energy is relative to fcc Sr (ferromagnetic in r²SCAN, unlike the real metal; the moments lower that metal by about 8 meV per Sr atom), distorted bcc Eu (antiferromagnetic in r²SCAN), black P (measured enthalpies usually start from red P or else from white P, which lies higher) and O₂ molecules.", "The relaxed crystal is itself among the listed phases, one from OQMD.", "The magnetic order is undecided, since the lowest states are too close to rank with confidence.", "The gap depends on the order: in r²SCAN and on the same k-points, another state, with opposed spins and no net moment, has a gap that is 0.12 eV wider.", "The band gap is indirect, from the zone-boundary point k = (0.5, 0, 0.5) to Γ. Both edges of the gap belong to the majority spin. The least direct gap within one spin lies at Γ. r²SCAN puts europium's filled 4f states too high, so the real gap may be much wider than r²SCAN's. Here k is in the reciprocal axes of the conventional cell."]}, "run_times": {"relaxation_and_ground_state": ["The learned potential PET-OMat, first guess at the structure, which DFT may not use (13 atoms): 8 s on 4 vCPUs (AMD EPYC).", "r²SCAN single point, 7 runs (spin-polarised): from 5 s (13 atoms, 98 k-points, light settings) to 33 s (13 atoms, 242 k-points) on 4 vCPUs, summing to 2.0 min.", "r²SCAN single point, 3 runs (26 atoms, spin-polarised): from 10 s (121 k-points) to 14 s (64 k-points, light settings) on 16 vCPUs, summing to 36 s.", "r²SCAN relaxation (13 atoms, 108 k-points, spin-polarised, 6 steps): 10 s on 16 vCPUs (AMD EPYC).", "r²SCAN single point with band energies, 2 runs (13 atoms, 242 k-points, spin-polarised): 5 s (bands at 19 k-points) and 13 s (bands at 51 k-points) on 16 vCPUs.", "Together these used 26 vCPU-minutes."]}}